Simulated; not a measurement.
{"formula": "Ta2IrS6", "space_group": "C2/m", "property": "optical response and colour of a metal", "method": {"name": "r²SCAN+rVV10", "program": "dft", "known_error": "In our tests on 21 metals, its reflectance near 633 nm missed the measured one by 4 percentage points in the median, but by 19 to 28 in copper, TiN and AuAl₂, and in an earlier test by 38 in VN."}, "notes": ["The spectrum is that of independent particles, without local fields or spin–orbit coupling. The free electrons' damping isn't calculated, but taken as 0.1 eV. The transitions between bands are smeared by 0.1 eV, and their lifetimes, which would smooth peaks and dips, are left out.", "A reflectance is a flat surface's at normal incidence, and the colour is that of its mirror reflection in daylight. They and ε are means over polarisations. The film is free-standing and has that mean ε, and the sunlight is AM1.5G. The sphere is far smaller than the wavelength, and a value for a range is a mean over photon energy.", "The lowest plasmon is taken as the first energy at which ε₁ rises through zero with an ε₂ under 2, or under 5 if that zero is sharp. The strongest peak of energy loss can lie far higher. Over 8 eV ε₁ often grazes zero, so the plasmon can be many eV wide, and another zero could have counted. Its energy hasn't been tested against measurement."], "caution": "Some of these results are doubtful; see the notes after them.", "values": {"unscreened_plasma_energy_of_free_electrons_eV": 2.29, "least_unscreened_plasma_energy_over_polarisations_eV": 0.3, "polarisation_of_plasmon_and_onset": "in the direction in which the crystal conducts best", "lowest_plasmon_eV": 21.73, "interband_onset_eV": 0.33, "reflectance_percent": {"450 nm": 37, "550 nm": 30, "633 nm": 31, "650 nm": 32}, "permittivity_at_633_nm": {"ε1": 10, "ε2": 4.3}, "interband_ε2": {"0.5 eV": 7.3, "0.75 eV": 2.0, "1 eV": 1.4, "1.25 eV": 2.3, "1.5 eV": 3.0, "2 eV": 4.1, "3 eV": 11, "5 eV": 8.9}, "colour_CIELAB": {"L*": 62, "a*": 1, "b*": -7, "C*": 7}, "sunlight_absorbed_by_an_opaque_piece_percent": 67, "daylight_through_a_10_nm_film_percent": 55, "width_of_hyperbolic_range_eV": 0.66, "absorption_of_a_small_sphere_in_water_um2_per_um3": {"400 to 700 nm": 6.0, "700 to 1350 nm": 4.5}, "mean_interband_ε2_from_800_to_2500_nm": 2.7}, "structure": {"cell": {"a": 12.259, "b": 3.413, "c": 9.673, "beta": 119.26}, "sites": [["Ir", "2a", 0, 0, 0], ["Ta", "4i", 0.3461, 0, 0.6925], ["S", "4i", -0.0063, 0, 0.247], ["S", "4i", 0.322, 0, 0.4143], ["S", "4i", 0.3443, 0, 0.9356]], "relaxed_in": "r²SCAN+rVV10", "starting_structure": "a calculated one from the Alexandria database"}, "ground_state": {"method": "r²SCAN+rVV10", "program": "dft", "energy_above_hull_meV_per_atom": 59, "magnetic_order": "none"}, "notes_on_the_results": {"notes": ["The free electrons' plasma energy is 2.29 eV (3.9 along b, 0.5 nearly perpendicular to the ab plane and 0.3 at 8° from a). The plasmon is given for light polarised in the direction in which the crystal conducts best. That polarisation's ε₁ first rises through zero at 1.10 eV, but with an ε₂ of 4.4 that is too damped to count as a plasmon. With such a loss a zero counts only if its width is under a fifth of its energy, and this one's width is 0.34 eV. The lowest zero that is sharp, or has little loss, is the plasmon at 21.73 eV.", "Up to 8 eV, the mean ε₂ of the transitions between bands has local peaks of 7.2 at 0.5 eV, 11 at 3.0 eV, 9.5 at 4.1 eV and 9.9 at 5.4 eV. For light polarised in the direction in which the crystal conducts best, the ε₂ of the transitions between bands first reaches 1 at 0.33 eV. A clear window, in which it stays under 1 just above the plasmon, is looked for only where the plasmon lies under 5 eV.", "At 633 nm, by axis, ε is 5.0 + 7.4i along b, 9.7 + 1.2i at 19° from a and 16 + 4.3i at 48° from c. Depending on the polarisation, the reflectance runs from 27 to 37%, a contrast of 10 points.", "Between 0.5 and 5 eV, a small sphere of it in water absorbs with its most prominent peak at 1.00 eV, where its cross-section for each volume is 8.3 μm² per μm³ and ε is −3.2 + 4.4i for the polarisation that absorbs most. By 5 eV that cross-section has risen further, to 29. The sphere's plasmon needs ε₁ near −3.5 and a small ε₂.", "From 0.3 eV, the lowest energy that is looked at, to 0.96 eV the crystal is hyperbolic: ε₁ is negative for one polarisation and positive for another, and in both larger in size than ε₂. The loss matters least at 0.38 eV, where ε is −83 + 29i along b and 9.8 + 2.1i at 21° from a. Its upper end is set by the negative ε₁, and just beyond it ε is −4.4 + 4.6i along b.", "Local fields would change ε most for light polarised perpendicular to its layers. Its free electrons move almost only along one direction. Such a metal often opens a gap by a Peierls distortion, which needs a larger cell or less symmetry than the relaxation allows."]}, "run_times": {"this_property": ["r²SCAN+rVV10 single point with independent-particle optics (9 atoms, 400 k-points, 108 bands, k·p interpolation between the k-points): 31 s on 16 vCPUs (AMD EPYC)."]}}